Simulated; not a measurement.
{"formula": "Y4IrTe2Se", "space_group": "P2/m", "property": "band gap", "method": {"name": "HSE06, without phonons or spin–orbit coupling", "program": "dft", "known_error": "In our tests HSE06 left no gap in two magnets that are measured to have one of about 1 eV or more."}, "notes": ["The calculation keeps the crystal's symmetry, so it could miss a gap that needs orbitals or charges to order, or atoms to pair."], "caution": "The crystal's structure or ground state is in some doubt; see the notes after the results.", "values": {"band_gap_eV": 0.0, "sizes_of_the_largest_moments_within_atomic_spheres_μB": {"Y": 0.11}}, "structure": {"cell": {"a": 7.352, "b": 4.13, "c": 7.463, "beta": 108.59}, "sites": [["Y", "2m", 0.2426, 0, 0.782], ["Y", "2n", 0.2191, 0.5, 0.2082], ["Ir", "1a", 0, 0, 0], ["Te", "1f", 0, 0.5, 0.5], ["Te", "1g", 0.5, 0, 0.5], ["Se", "1e", 0.5, 0.5, 0]], "relaxed_in": "r²SCAN+rVV10", "starting_structure": "a calculated one from the Alexandria database"}, "ground_state": {"method": "r²SCAN+rVV10", "program": "dft", "energy_above_hull_meV_per_atom": 30, "band_gap_eV": 0.0, "band_gap_with_spin_orbit_eV": 0.0, "magnetic_order": "antiferromagnetic", "kind_of_order_is_decided_in_this_method": false}, "notes_on_the_results": {"notes": ["The remaining notes are on the crystal's structure and ground state.", "The magnetic order is undecided, since the lowest states are too close to rank with confidence. Only some starts reach its moments, and DFT often gives such a metal moments that the real one lacks, so this one's may not be real."]}, "run_times": {"this_property": ["HSE06 single point with band energies (16 atoms, 40 k-points, bands at 11 k-points, spin-polarised): 2.4 min on 32 vCPUs (AMD EPYC).", "PBEsol+U single point (16 atoms, 6 k-points, spin-polarised): 8 s on 4 vCPUs (AMD EPYC).", "HSE06 single point (16 atoms, 40 k-points, spin-polarised): 2.1 min on 32 vCPUs (AMD EPYC).", "Together these used 2.4 vCPU-hours."]}}